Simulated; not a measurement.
{"formula": "La2Pt4ZnAs3", "space_group": "P-4m2", "property": "Bader charges", "method": {"name": "r²SCAN, with Bader's analysis of the density", "program": "our DFT code", "known_error": "In our tests on over 100 crystals, our DFT code's and VASP's mean charges of an element differed by 0.01 e in the median, and by about 0.3 e at most, in perchlorates, where our DFT code's match a calculation with all the electrons."}, "notes": ["Sites are numbered by element in the order of the structure's list, and are given only where an element's atoms differ by 0.05 e or more.", "A Bader charge is not an oxidation state: in a salt it's usually smaller, and in an alloy it also counts how the atoms share the space.", "Our own script averages the atoms' charges, and gives any maximum of the density on a bond between two like atoms of a non-metal or metalloid to those atoms.", "Electrons between the atoms, as in an electride, count as an atom's unless the density has a maximum there.", "The values leave out spin–orbit coupling."], "structure": {"cell": {"a": 4.402, "c": 10.07}, "sites": [["La", "2g", 0, 0.5, 0.2444], ["Pt", "1a", 0, 0, 0], ["Pt", "1b", 0.5, 0.5, 0], ["Pt", "2g", 0, 0.5, 0.6221], ["Zn", "1c", 0.5, 0.5, 0.5], ["As", "1d", 0, 0, 0.5], ["As", "2g", 0, 0.5, 0.867]], "relaxed_in": "r²SCAN", "starting_structure": "a calculated one from the Alexandria database"}, "values": {"mean_charges_e": {"La": 1.66, "Pt": -0.85, "Zn": 0.4, "As": -0.11}, "charges_of_unlike_sites_e": {"Pt1": -0.68, "Pt2": -0.66, "Pt3": -1.03}, "mean_basin_volumes_Å3": {"La": 21.1, "Pt": 21.8, "Zn": 13.1, "As": 17.5}}, "ground_state": {"method": "r²SCAN", "program": "our DFT code", "energy_above_hull_meV_per_atom": 108, "magnetic_order": "none"}, "run_times": {"this_property": ["Our DFT code, r²SCAN single point with Bader charges (10 atoms, 432 k-points): 64 s on 4 vCPUs (Intel Xeon)."]}}